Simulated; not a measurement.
{"material": "amorphous SiO₂/largely crystalline HfO₂ with an oxide layer of 50% Ca and 50% Na", "family": "dipole layers between amorphous silica and largely crystalline hafnia", "design": {"dopant": "Na", "codopant": "Ca", "share": 50}, "added_cations_1e14_per_cm2": {"Ca": 3.63, "Na": 3.63}, "method": "Learned potentials made this structure. NEP89 quenched the two films, and PET-MAD relaxed them, and then, with every mass set to 25 u, melted the middle of the stack at 5000 K, held it at 3200 K for 4.5 ps, cooled it to 1400 K in 9 ps and then to 100 K, and relaxed it. r²SCAN at 500 eV (PAW, Γ point, dipole correction) then relaxed it for up to 12 steps, towards 0.12 eV/Å. Atoms tagged 0 stayed where the potentials put them, and those tagged 2 moved as one body. The undoped stacks' and crystalline oxides' values were calculated beforehand in the DFT code, with the same PAW files. A threshold shift is the vacuum step of a blank, which is the same stack with a layer of HfO₂, less this stack's.", "check_against_measurements": "This method missed its check: for six elements, differences between mean shifts were 0.32 V off, where 0.25 was allowed and predicting no change gives 0.44. That supports a large change's direction, and not its size. The other quantities are unchecked. No measured shift was compared for Ca. No measured shift was compared for Na.", "limits": "There is no silicon channel, gate metal or fixed charge, and the layer was put at the interface by hand. The potentials have no explicit long-range electrostatics. PET-MAD's energies favour large dipoles more than r²SCAN's do, so it probably exaggerates differences between layers. The slab's free faces can set its gap. The melt's height is fixed by an assumed volume for each oxide, which the added thickness mostly repeats.", "note": "This is one small glass. Its step scatters from glass to glass by 0.6 to 1.2 V, depending on the layer, so only the mean of many is a prediction. A state's shares are as the DFT code divides it among the atoms, and another division would give other shares.", "zero_of_the_shifts": "The blank only adds HfO₂ to HfO₂, which should shift nothing, yet its vacuum step lies 0.26 ± 0.05 V from that of the stack with no layer, for an unknown cause. So the zero of these shifts is unsure by about that much, and those from the blank were mostly more negative than the measured ones.", "threshold_shift_of_all_cells_V": {"mean": -1.185, "standard_error": 0.087, "cells": 128, "mean_from_the_stack_with_no_layer": -0.92}, "r2SCAN": {"vacuum_step_hafnia_less_silica_eV": 0.521, "slab_gap_eV": 3.381, "highest_filled_state_shares": {"O": 0.95, "Si": 0.0, "Hf": 0.04, "Ca": 0.0, "Na": 0.0}, "lowest_empty_state_shares": {"O": 0.69, "Si": 0.25, "Hf": 0.0, "Ca": 0.02, "Na": 0.04}, "threshold_shift_V": -1.519, "largest_force_left_eV_per_angstrom": 0.362, "dopants": {"Ca": {"effective_coordination_number": 4.69, "oxygen_bond_angstrom": 2.286, "share_of_its_oxygens_on_Si": 0.56, "share_of_its_oxygens_on_Hf": 0.5}, "Na": {"effective_coordination_number": 3.69, "oxygen_bond_angstrom": 2.336, "share_of_its_oxygens_on_Si": 0.47, "share_of_its_oxygens_on_Hf": 0.6}}, "Si_O_Si_bridges": 43, "oxygens_on_one_Si": 10, "O_O_bonds": 0}, "structure_from_the_learned_potentials": {"cell_angstrom": [10.5, 10.5, 28.0], "elements": "O O Si Si Si Si O Si O O O Si O O O O O O O O Si Si Si Si O O O O O O O Si O O O O O O Si O Si O O O Si Si Si Si O O Si Si Si O O O Si O O O O O O Si Si Si O O O O O O Hf O O O Hf O Hf O O Hf Hf O Hf O O O O Hf O Hf Hf O O O O O O O O O O O O O O O O Hf O O Hf Hf O Hf O O O O Hf Hf Hf O Hf Hf Hf Hf O O O O O O Hf O O O O Hf Hf O O Hf Ca Ca Na O O O Na Na O O O Na Ca Ca", "tags": "01000011111001110101001001000010001001101101101111101111101100010011000011211122222122212221112211222121211111121222211212121221121122211211212111111111111111", "positions_angstrom": [[1.488, 1.186, 6.815], [3.362, 1.306, 9.844], [5.208, 3.607, 6.159], [2.001, 6.512, 8.38], [0.108, 1.765, 7.51], [2.524, 10.424, 6.589], [8.861, 2.133, 10.795], [7.291, 2.66, 10.869], [3.1, 3.426, 11.348], [3.321, 1.056, 12.533], [7.422, 9.361, 10.795], [10.142, 4.735, 7.81], [2.964, 9.984, 8.108], [2.055, 7.21, 9.823], [4.837, 9.73, 10.175], [7.512, 2.814, 16.975], [0.076, 7.246, 5.016], [5.684, 7.757, 18.528], [6.92, 10.474, 6.028], [5.675, 9.816, 12.663], [5.449, 0.636, 6.362], [6.545, 5.991, 6.301], [3.87, 4.848, 11.316], [3.738, 6.014, 6.024], [5.057, 3.62, 7.776], [6.68, 3.701, 9.745], [7.717, 6.801, 5.545], [5.443, 2.107, 5.682], [2.614, 6.814, 5.192], [1.752, 9.341, 5.658], [4.474, 5.201, 9.835], [5.653, 4.68, 8.839], [9.348, 0.839, 7.0], [1.266, 7.563, 7.384], [1.401, 8.202, 12.139], [9.539, 5.99, 6.989], [3.376, 6.123, 7.609], [2.711, 5.893, 11.873], [9.125, 6.055, 10.386], [9.103, 8.836, 6.131], [6.088, 10.199, 11.187], [0.284, 1.872, 9.066], [10.342, 3.314, 7.029], [7.219, 3.47, 12.279], [6.83, 5.054, 12.485], [9.23, 7.217, 5.945], [2.723, 1.821, 11.28], [7.69, 1.488, 15.946], [5.167, 5.081, 12.261], [9.232, 4.89, 9.226], [10.212, 1.277, 10.438], [4.172, 0.146, 8.987], [0.776, 8.741, 13.669], [7.84, 5.817, 11.368], [9.092, 7.591, 9.796], [0.055, 6.01, 11.279], [1.484, 6.815, 11.291], [7.96, 9.428, 8.225], [1.035, 1.563, 11.374], [9.784, 10.213, 10.152], [6.523, 4.466, 5.733], [3.907, 4.44, 5.596], [3.986, 0.092, 5.842], [8.594, 9.15, 9.712], [1.427, 7.761, 5.767], [8.323, 10.082, 6.798], [6.969, 5.691, 13.922], [0.285, 7.317, 14.318], [5.176, 6.732, 5.834], [1.083, 5.178, 8.42], [6.45, 5.825, 7.952], [5.37, 0.556, 7.981], [7.614, 1.53, 18.925], [4.444, 2.642, 16.995], [7.608, 4.072, 21.162], [10.098, 9.799, 13.648], [1.298, 6.489, 15.881], [9.446, 5.419, 19.157], [7.608, 7.853, 22.541], [0.613, 6.607, 20.959], [4.108, 4.078, 21.171], [5.858, 5.189, 21.445], [4.106, 7.856, 22.547], [9.292, 7.945, 19.233], [5.858, 10.445, 21.454], [0.608, 4.077, 21.171], [9.358, 1.308, 22.934], [5.842, 5.385, 19.317], [2.357, 1.312, 22.941], [4.108, 2.608, 22.565], [5.858, 1.31, 22.931], [0.685, 6.708, 18.971], [7.474, 6.866, 18.745], [3.862, 10.467, 17.161], [2.358, 9.005, 22.978], [2.358, 3.757, 22.984], [8.041, 0.384, 17.189], [0.596, 0.051, 17.297], [9.354, 3.753, 22.983], [0.611, 9.331, 21.161], [4.1, 1.359, 20.978], [0.96, 5.289, 17.502], [2.356, 6.562, 22.925], [2.963, 7.496, 16.71], [7.606, 1.355, 20.976], [2.428, 2.604, 18.629], [9.883, 5.188, 15.646], [4.222, 5.172, 17.25], [7.957, 8.101, 17.023], [5.87, 4.083, 17.716], [8.912, 1.668, 14.96], [4.096, 6.607, 20.961], [9.384, 9.294, 17.796], [0.61, 7.855, 22.546], [5.86, 9.0, 22.973], [2.358, 10.45, 21.459], [7.608, 9.327, 21.155], [0.448, 7.992, 17.236], [2.388, 8.02, 19.124], [4.106, 9.332, 21.161], [2.29, 9.297, 17.602], [0.608, 2.608, 22.566], [4.159, 1.359, 18.729], [9.359, 6.558, 22.913], [0.629, 1.601, 18.765], [9.358, 5.188, 21.445], [2.358, 5.195, 21.45], [3.994, 6.638, 18.726], [5.91, 0.228, 19.257], [5.861, 3.754, 22.984], [9.324, 2.697, 18.943], [2.345, 0.171, 19.282], [5.856, 6.56, 22.912], [0.61, 1.36, 20.978], [7.608, 2.606, 22.562], [2.383, 5.511, 19.436], [9.352, 0.171, 19.345], [9.357, 8.998, 22.971], [0.45, 2.804, 17.037], [9.514, 4.248, 17.433], [9.359, 10.444, 21.454], [2.118, 9.362, 14.366], [7.606, 6.601, 20.957], [2.489, 3.572, 16.732], [8.374, 6.68, 15.273], [4.17, 1.104, 15.034], [6.013, 9.525, 17.184], [6.359, 0.931, 15.278], [6.401, 1.295, 10.918], [2.345, 2.283, 15.29], [0.486, 4.519, 13.658], [4.539, 5.806, 14.923], [2.369, 5.038, 15.155], [5.902, 2.706, 19.125], [7.529, 5.373, 17.295], [7.915, 0.076, 13.519], [0.512, 1.011, 15.094], [3.479, 9.401, 12.456]]}, "structure_after_r2SCAN": {"cell_angstrom": [10.5, 10.5, 28.0], "elements": "O O Si Si Si Si O Si O O O Si O O O O O O O O Si Si Si Si O O O O O O O Si O O O O O O Si O Si O O O Si Si Si Si O O Si Si Si O O O Si O O O O O O Si Si Si O O O O O O Hf O O O Hf O Hf O O Hf Hf O Hf O O O O Hf O Hf Hf O O O O O O O O O O O O O O O O Hf O O Hf Hf O Hf O O O O Hf Hf Hf O Hf Hf Hf Hf O O O O O O Hf O O O O Hf Hf O O Hf Ca Ca Na O O O Na Na O O O Na Ca Ca", "tags": "01000011111001110101001001000010001001101101101111101111101100010011000011211122222122212221112211222121211111121222211212121221121122211211212111111111111111", "positions_angstrom": [[1.488, 1.186, 6.815], [3.366, 1.329, 9.776], [5.208, 3.607, 6.159], [2.001, 6.512, 8.38], [0.108, 1.765, 7.51], [2.524, 10.424, 6.589], [8.836, 2.105, 10.652], [7.293, 2.634, 10.792], [3.327, 3.229, 11.51], [3.046, 0.65, 12.362], [7.468, 9.371, 10.822], [10.142, 4.735, 7.81], [2.964, 9.984, 8.108], [2.12, 7.145, 9.835], [4.879, 9.726, 10.153], [8.704, 1.924, 16.781], [0.076, 7.246, 5.016], [6.833, 6.758, 18.357], [6.92, 10.474, 6.028], [5.71, 9.833, 12.657], [5.449, 0.636, 6.362], [6.545, 5.991, 6.301], [3.984, 4.713, 11.401], [3.738, 6.014, 6.024], [5.057, 3.62, 7.776], [6.705, 3.685, 9.682], [7.717, 6.801, 5.545], [5.443, 2.107, 5.682], [2.614, 6.814, 5.192], [1.752, 9.341, 5.658], [4.493, 5.11, 9.882], [5.653, 4.68, 8.839], [9.348, 0.839, 7.0], [1.266, 7.563, 7.384], [1.463, 8.006, 12.126], [9.539, 5.99, 6.989], [3.376, 6.123, 7.609], [2.758, 5.704, 11.825], [9.152, 6.035, 10.327], [9.103, 8.836, 6.131], [6.116, 10.224, 11.18], [0.332, 1.818, 9.045], [10.342, 3.314, 7.029], [7.27, 3.401, 12.211], [6.976, 4.994, 12.444], [9.23, 7.217, 5.945], [2.716, 1.706, 11.246], [8.984, 0.696, 15.662], [5.308, 5.085, 12.29], [9.206, 4.862, 9.173], [10.218, 1.297, 10.419], [4.172, 0.146, 8.987], [1.225, 8.012, 13.834], [7.849, 5.797, 11.266], [9.095, 7.587, 9.757], [0.075, 5.941, 11.146], [1.539, 6.634, 11.279], [7.96, 9.428, 8.225], [0.997, 1.71, 11.346], [9.811, 10.2, 10.189], [6.523, 4.466, 5.733], [3.907, 4.44, 5.596], [3.986, 0.092, 5.842], [8.618, 9.146, 9.705], [1.427, 7.761, 5.767], [8.323, 10.082, 6.798], [7.378, 5.506, 13.879], [1.054, 6.427, 14.13], [5.176, 6.732, 5.834], [1.083, 5.178, 8.42], [6.45, 5.825, 7.952], [5.37, 0.556, 7.981], [8.799, 0.541, 18.68], [5.629, 1.685, 16.807], [8.796, 3.028, 20.922], [10.463, 8.844, 14.304], [2.226, 5.484, 15.533], [10.604, 4.421, 18.939], [8.797, 6.809, 22.3], [1.802, 5.562, 20.719], [5.297, 3.034, 20.931], [7.048, 4.144, 21.205], [5.295, 6.812, 22.306], [10.477, 6.957, 18.972], [7.047, 9.4, 21.213], [1.797, 3.033, 20.931], [10.547, 0.263, 22.693], [7.014, 4.363, 19.108], [3.546, 0.268, 22.7], [5.297, 1.564, 22.324], [7.047, 0.265, 22.691], [1.842, 5.742, 18.716], [8.656, 5.897, 18.543], [5.062, 9.469, 16.86], [3.547, 7.96, 22.737], [3.547, 2.712, 22.744], [9.302, -0.474, 16.842], [1.778, -0.911, 17.101], [10.543, 2.708, 22.742], [1.8, 8.287, 20.921], [5.289, 0.315, 20.738], [2.085, 4.365, 17.247], [3.545, 5.518, 22.684], [3.872, 6.722, 15.881], [8.795, 0.31, 20.736], [3.617, 1.607, 18.433], [10.871, 4.246, 15.454], [5.347, 4.248, 17.046], [9.036, 7.156, 16.85], [7.022, 3.098, 17.496], [10.176, 1.166, 14.729], [5.285, 5.563, 20.72], [10.534, 8.326, 17.502], [1.799, 6.81, 22.305], [7.049, 7.956, 22.732], [3.547, 9.406, 21.218], [8.797, 8.283, 20.914], [1.548, 7.004, 16.975], [3.648, 6.951, 18.596], [5.295, 8.287, 20.921], [3.448, 8.286, 17.124], [1.797, 1.563, 22.325], [5.321, 0.322, 18.503], [10.548, 5.513, 22.673], [1.835, 0.595, 18.571], [10.547, 4.144, 21.205], [3.546, 4.15, 21.209], [5.219, 5.58, 18.641], [7.105, -0.782, 18.987], [7.05, 2.71, 22.743], [10.504, 1.691, 18.735], [3.556, -0.855, 19.029], [7.045, 5.516, 22.671], [1.799, 0.315, 20.738], [8.797, 1.561, 22.321], [3.533, 4.49, 19.201], [10.494, -0.855, 19.09], [10.546, 7.953, 22.73], [1.635, 1.869, 16.852], [10.638, 3.26, 17.245], [10.548, 9.4, 21.214], [2.617, 8.698, 14.318], [8.795, 5.556, 20.717], [3.656, 2.662, 16.564], [9.272, 5.73, 15.116], [5.458, 0.275, 14.939], [7.176, 8.501, 17.007], [7.664, 0.236, 14.898], [6.372, 1.295, 10.84], [3.549, 1.312, 15.189], [1.249, 2.876, 13.923], [5.324, 5.291, 14.955], [3.331, 4.012, 14.917], [7.096, 1.711, 18.897], [8.649, 4.441, 17.086], [8.679, -0.91, 13.245], [1.635, 0.178, 15.106], [3.602, 9.086, 12.355]]}, "run_times": ["melt and quench of 2 cells with the learned potential PET-MAD, 64 runs (158 atoms): 2,185 to 5,118 s each on 4 vCPUs (AMD EPYC, Intel Xeon).", "r²SCAN relaxation, 128 runs (158 atoms): 114 to 1,376 s each on 16 vCPUs (AMD EPYC, Intel Xeon).", "HSE06 single point, 4 runs (158 atoms): 381 to 628 s each on 16 vCPUs (AMD EPYC)."]}